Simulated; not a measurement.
{"formula": "La6BiSb5", "space_group": "C2/m", "property": "plasma frequency and Fermi velocity", "method": {"name": "r²SCAN+rVV10", "program": "The DFT code and BoltzTraP2 26.3.1", "known_error": "In our tests on 28 metals, its plasma frequencies missed the measured ones by 13% in the median and were mostly too high, most of all in the magnets Fe and FeSn, at 1.7 and 2.6 times the measured."}, "notes": ["BoltzTraP2 interpolated the bands from 1098 irreducible k-points. The sums over the Fermi surface are at 300 K, without spin–orbit coupling. The plasma frequency is Drude's, unscreened. All electrons are taken to have one mean free path λ, which isn't calculated. Correlations that make electrons heavier are left out."], "caution": "Some of these results are doubtful; see the notes after them.", "structure": {"cell": {"a": 8.019, "b": 13.885, "c": 8.019, "beta": 109.45}, "sites": [["La", "4i", 0.2522, 0, 0.7488], ["La", "8j", 0.2482, 0.332, 0.7485], ["Bi", "2a", 0, 0, 0], ["Sb", "2d", 0, 0.5, 0.5], ["Sb", "4g", 0, 0.3332, 0], ["Sb", "4h", 0, 0.1659, 0.5]], "relaxed_in": "r²SCAN+rVV10", "starting_structure": "a calculated one from the Alexandria database"}, "values": {"plasma_frequency_eV": 0.99, "rms_fermi_velocity_1e5_m_per_s": 4.17, "resistivity_times_mean_free_path_1e-16_ohm_m2": 219}, "ground_state": {"method": "r²SCAN+rVV10", "program": "dft", "energy_above_hull_meV_per_atom": 0, "magnetic_order": "none"}, "notes_on_the_results": {"notes": ["On their own k-mesh, these sums have 0.075 states per eV and atom at the Fermi level.", "The resistivity times λ is 217 × 10⁻¹⁶ Ω m² at 14° from [101] and 220 across that direction, with a harmonic mean of 219.", "In this method it has few carriers, whose number rests on a slight overlap of the bands, so these figures are only rough.", "The remaining notes are on the crystal's structure and ground state.", "Spin–orbit coupling takes the ground state's density of states at the Fermi level from 0.07 to 0.11 per eV per atom."]}, "run_times": {"this_property": ["r²SCAN+rVV10 single point with band energies, 7 runs (12 atoms, 96 k-points): from 16 s (bands at 60 k-points) to 1.7 min (bands at 1,098 k-points) on 16 vCPUs (AMD EPYC), summing to 5.4 min.", "BoltzTraP2, band interpolation and Boltzmann transport, 4 runs (12 atoms, 5 bands): from 2 s (60 irreducible k-points) to 7 s (1,098 irreducible k-points) on 4 vCPUs (AMD EPYC), summing to 16 s.", "Together these used 88 vCPU-minutes."]}}